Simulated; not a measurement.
{"formula": "LiCuPdF6", "space_group": "P4_2nm", "property": "band gap", "method": {"name": "HSE06, without phonons or spin–orbit coupling", "program": "dft", "known_error": "In our tests HSE06 left no gap in two magnets that are measured to have one of about 1 eV or more."}, "notes": ["The calculation keeps the crystal's symmetry, so it could miss a gap that needs orbitals or charges to order, or atoms to pair.", "Spin–orbit coupling, which is left out, can open a gap in a partly filled 4d or 5d shell.", "The remaining notes are on the crystal's structure and ground state.", "Without a U, r²SCAN can turn an insulating oxide or halide with moments into a metal.", "r²SCAN can give a metal moments that are too large, or that the real one lacks, and can choose the wrong order."], "caution": "The crystal's structure or ground state is in some doubt; see the notes after the results.", "values": {"band_gap_eV": 0.0}, "structure": {"cell": {"a": 4.712, "c": 9.28}, "sites": [["Li", "2a", 0, 0, 0], ["Cu", "2a", 0, 0, 0.33], ["Pd", "2a", 0, 0, 0.6658], ["F", "4c", 0.1947, 0.1947, 0.4943], ["F", "4c", 0.1919, 0.1919, 0.1713], ["F", "4c", 0.2031, 0.2031, 0.8308]], "relaxed_in": "r²SCAN", "starting_structure": "a calculated one from the Alexandria database"}, "ground_state": {"method": "r²SCAN", "program": "dft", "energy_above_hull_meV_per_atom": 20, "band_gap_eV": 0.0, "magnetic_order": "antiferromagnetic"}, "notes_on_the_results": {"notes": ["The bands touch, cross or nearly do, so any gap is under 0.05 eV.", "The band edges aren't followed once the gap has closed, so how far the bands overlap or have crossed is unknown.", "The remaining notes are on the crystal's structure and ground state.", "In its magnetic order, a distortion strains the crystal by up to 0.8% and shifts atoms by up to 0.09 Å, which is averaged out in the structure that is given."]}, "run_times": {"this_property": ["HSE06 single point with band energies, 2 runs (36 atoms, 36 k-points, bands at 9 k-points, spin-polarised): 72 s to 3.0 min each on 32 vCPUs.", "PBEsol+U single point, 6 runs (36 atoms, 9 k-points, spin-polarised): 18 to 31 s each on 4 vCPUs (Intel Xeon), summing to 2.4 min.", "PBEsol+U search for the lowest filling of the orbitals (36 atoms, 9 k-points, spin-polarised, light settings): 4.0 min on 4 vCPUs (Intel Xeon).", "Together these used 2.7 vCPU-hours."]}}